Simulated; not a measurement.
{"formula": "CaLaFeSbO6", "space_group": "P1", "property": "band gap", "method": {"name": "HSE06, without phonons or spin–orbit coupling, but for the values that name the coupling", "program": "dft", "known_error": "In our tests on 44 magnetic insulators of 3d metals, HSE06 missed the measured gap, mostly an edge of absorption, by 0.7 eV on average, and was usually too wide."}, "notes": ["Those differ slightly, which adds to the error of any difference between the runs, and can by itself fail a check.", "Whether the gap is direct is judged in the zone of the magnetic cell, which is twice as large as the crystal's primitive cell and folds its bands.", "Excitations within a partly filled d shell can absorb light far below this gap.", "That is with the moments along c, and is only an estimate, since a magnet's band edges may be other states in the two methods.", "The remaining notes are on the crystal's structure and ground state.", "r²SCAN+U can choose the wrong magnetic order, or give one to a crystal that really has none."], "values": {"band_gap_eV": 2.71, "gap_type": "direct", "least_direct_gap_eV": 2.71, "band_gap_with_spin_orbit_eV": 2.71, "sizes_of_the_largest_moments_within_atomic_spheres_μB": {"Fe": 3.44}}, "structure": {"cell": {"a": 5.555, "b": 5.691, "c": 8.011, "alpha": 90.35, "beta": 90.38, "gamma": 91.66}, "sites": [["Ca", "1a", 0, 0, 0], ["Ca", "1a", 0.4909, 0.3951, 0.4963], ["La", "1a", 0.0164, 0.903, 0.4952], ["La", "1a", 0.5282, 0.4922, 0.9955], ["Fe", "1a", 0.0116, 0.4474, 0.2477], ["Fe", "1a", 0.5119, 0.9473, 0.7467], ["Sb", "1a", 0.0128, 0.4461, 0.7458], ["Sb", "1a", 0.5088, 0.9494, 0.245], ["O", "1a", 0.1054, 0.411, 0.9843], ["O", "1a", 0.208, 0.1707, 0.6902], ["O", "1a", 0.2272, 0.1438, 0.2922], ["O", "1a", 0.305, 0.6474, 0.6974], ["O", "1a", 0.3141, 0.6569, 0.2977], ["O", "1a", 0.4106, 0.9192, 0.0079], ["O", "1a", 0.5991, 0.9827, 0.4839], ["O", "1a", 0.7108, 0.2373, 0.1976], ["O", "1a", 0.7257, 0.2396, 0.7941], ["O", "1a", 0.7947, 0.7578, 0.1978], ["O", "1a", 0.8252, 0.7278, 0.8039], ["O", "1a", 0.908, 0.4774, 0.5096]], "relaxed_in": "r²SCAN+U (U = 2.5 eV on Fe)", "starting_structure": "a calculated one from the Materials Project"}, "ground_state": {"method": "r²SCAN+U", "program": "dft", "energy_above_hull_meV_per_atom": 21, "band_gap_eV": 2.21, "band_gap_with_spin_orbit_eV": 2.22, "magnetic_order": "antiferromagnetic"}, "notes_on_the_results": {"notes": ["Spin–orbit coupling doesn't change the gap in r²SCAN+U on this structure, and so is taken not to change HSE06's."]}, "run_times": {"this_property": ["HSE06 single point with band energies (40 atoms, 16 k-points, bands at 1 k-point, spin-polarised): 2.9 min on 32 vCPUs (AMD EPYC).", "PBEsol+U single point, 2 runs (40 atoms, 8 k-points, spin-polarised): 16 to 50 s each on 4 vCPUs.", "PBEsol+U search for the lowest filling of the orbitals (40 atoms, 8 k-points, spin-polarised, light settings): 4.3 min on 4 vCPUs (Intel Xeon Platinum 8175M).", "HSE06 single point with band energies (40 atoms, 16 k-points, bands at 1 k-point, spin-polarised): 13 min on 32 vCPUs (AMD EPYC).", "Together these used 8.7 vCPU-hours."]}}